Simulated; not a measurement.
{"formula": "BaAl2Si3O4N4", "space_group": "Cmc2_1", "property": "phonon spectrum", "method": {"name": "harmonic phonons by finite displacements in r²SCAN", "program": "Our DFT code for the forces and phonopy 4.13 for the interpolation, with our own scripts for the force constants and sums", "known_error": "In our tests of r²SCAN, 11 of 136 crystals with a measured structure had an imaginary mode, and in 7 crystals whose lowest mode was at 20i to 73i cm⁻¹, VASP's lay within 9 cm⁻¹ of it."}, "notes": ["The force constants are from frozen waves at 6 distinct wavevectors, on a superlattice that is at least 11 Å across.", "The LO–TO splitting is from Born charges and ε∞ found by perturbation theory in our DFT code with r²SCAN.", "The optical frequencies at Γ are without the shift of the longitudinal modes.", "The zone's boundary is listed only where a wave doubles the cell.", "The dispersion's lines are in the reciprocal axes of the conventional cell, and run from Γ up to the wave that doubles the primitive cell. A point with * is interpolated, which is least sure for the lowest branches, and can make a real mode imaginary. At ζ = 0 the longitudinal modes have their shift for that direction. A mode with * that lies below the lowest calculated one may be the interpolation's own error.", "A negative frequency is an imaginary one.", "Wavevectors q are in the reciprocal axes of the conventional cell. After ≡ comes the shortest equivalent one.", "The remaining notes are on the crystal's structure and ground state.", "The gap in r²SCAN is typically 20 to 30% too narrow, by our tests."], "caution": "Some of these results are doubtful; see the notes after them.", "values": {"has_imaginary_modes": true, "most_imaginary_frequency_cm-1": -40, "most_imaginary_at": "q = (1/2, 1/2, 0)", "highest_frequency_cm-1": 1081, "optical_frequencies_at_gamma_cm-1": [-33, -26, 52, 73, 106, 117, 120, 120, 132, 151, 153, 181, 185, 200, 233, 247, 257, 258, 261, 265, 282, 300, 308, 317, 325, 328, 329, 343, 343, 345, 355, 356, 394, 401, 403, 419, 440, 441, 447, 453, 469, 528, 531, 559, 576, 581, 586, 622, 632, 642, 644, 648, 648, 685, 690, 723, 733, 819, 822, 834, 846, 851, 851, 859, 868, 878, 886, 900, 924, 925, 929, 931, 949, 962, 969, 978, 978, 978, 1023, 1027, 1074], "highest_longitudinal_frequency_at_gamma_cm-1": 1081, "frequencies_at_zone_boundary_cm-1": {"q = (1/2, 1/2, 0)": [-40, 40, 54, 62, 77, 88, 102, 103, 107, 139, 151, 157, 188, 188, 200, 219, 220, 227, 250, 262, 265, 272, 286, 294, 298, 311, 320, 324, 333, 344, 354, 357, 373, 376, 389, 397, 408, 425, 441, 443, 462, 468, 481, 491, 495, 523, 539, 546, 561, 569, 589, 609, 630, 632, 643, 667, 671, 678, 694, 698, 836, 843, 847, 847, 850, 852, 858, 865, 893, 894, 918, 921, 936, 937, 948, 950, 971, 971, 1000, 1004, 1017, 1018, 1059, 1069], "q = (0, 0, 1/2)": [-36, -36, 53, 53, 80, 80, 92, 92, 115, 115, 145, 145, 163, 163, 174, 174, 201, 201, 258, 258, 258, 258, 264, 264, 283, 283, 325, 325, 330, 330, 348, 348, 364, 364, 375, 375, 405, 405, 425, 425, 439, 439, 477, 477, 539, 539, 556, 556, 609, 609, 618, 618, 648, 648, 651, 651, 683, 683, 725, 725, 820, 820, 836, 836, 856, 856, 864, 864, 892, 892, 913, 913, 927, 927, 956, 956, 973, 973, 979, 979, 1016, 1016, 1081, 1081], "q = (1, 0, 0) ≡ (0, 1, 0)": [-31, 29, 48, 52, 71, 76, 88, 99, 104, 116, 130, 141, 151, 161, 178, 188, 200, 207, 220, 248, 256, 265, 276, 277, 285, 296, 313, 316, 328, 332, 339, 352, 352, 386, 387, 390, 399, 417, 432, 441, 446, 455, 456, 491, 511, 517, 539, 554, 569, 590, 640, 641, 647, 652, 655, 662, 662, 703, 710, 742, 819, 823, 834, 846, 851, 868, 871, 873, 881, 896, 915, 919, 924, 931, 944, 949, 969, 972, 978, 986, 1017, 1033, 1036, 1065], "q = (1, 0, 1/2) ≡ (0, 1, 1/2)": [-22, -22, 61, 61, 77, 77, 89, 89, 132, 132, 137, 137, 151, 151, 174, 174, 196, 196, 244, 244, 248, 248, 282, 282, 294, 294, 323, 323, 339, 339, 346, 346, 363, 363, 381, 381, 413, 413, 425, 425, 428, 428, 462, 462, 533, 533, 552, 552, 616, 616, 620, 620, 643, 643, 654, 654, 682, 682, 730, 730, 820, 820, 836, 836, 863, 863, 870, 870, 887, 887, 909, 909, 927, 927, 949, 949, 973, 973, 989, 989, 1019, 1019, 1057, 1057], "q = (1/2, 1/2, 1/2)": [16, 16, 66, 66, 91, 91, 100, 100, 115, 115, 160, 160, 185, 185, 208, 208, 222, 222, 243, 243, 268, 268, 287, 287, 291, 291, 331, 331, 347, 347, 359, 359, 382, 382, 400, 400, 417, 417, 444, 444, 469, 469, 480, 480, 511, 511, 531, 531, 561, 561, 613, 613, 622, 622, 657, 657, 679, 679, 693, 693, 840, 840, 846, 846, 850, 850, 865, 865, 888, 888, 918, 918, 939, 939, 949, 949, 981, 981, 992, 992, 1018, 1018, 1066, 1066]}, "dispersion_cm-1": {"(ζ, 0, 0)": {"ζ = 0": [-33, 0, 0, 0, 52, 69, 73, 106, 117, 119, 122, 131, 151, 153, 182, 185, 200, 233, 249, 257, 259, 261, 265, 282, 300, 308, 317, 325, 328, 329, 343, 344, 355, 356, 366, 394, 401, 403, 424, 440, 441, 447, 453, 469, 528, 531, 559, 576, 581, 586, 622, 632, 644, 648, 648, 664, 685, 690, 723, 733, 819, 822, 834, 847, 851, 859, 868, 878, 886, 900, 919, 925, 925, 929, 931, 949, 962, 978, 978, 978, 1023, 1027, 1063, 1074], "ζ = 1/2*": [-27, 37, 53, 78, 87, 91, 96, 102, 117, 135, 149, 152, 167, 191, 205, 206, 221, 232, 256, 262, 273, 282, 283, 297, 300, 306, 309, 320, 337, 340, 347, 362, 373, 379, 399, 402, 406, 424, 433, 442, 464, 466, 482, 491, 495, 524, 541, 543, 565, 573, 586, 608, 629, 633, 642, 668, 673, 675, 697, 697, 837, 841, 845, 849, 850, 852, 858, 866, 893, 893, 918, 921, 936, 938, 948, 950, 971, 971, 1000, 1005, 1017, 1018, 1058, 1069], "ζ = 2/3*": [-36, 25, 50, 66, 85, 96, 97, 106, 116, 120, 154, 158, 172, 194, 198, 204, 220, 231, 240, 243, 266, 269, 275, 292, 296, 300, 317, 320, 331, 346, 349, 357, 373, 376, 383, 402, 422, 424, 438, 441, 444, 464, 465, 488, 499, 518, 535, 543, 549, 599, 612, 628, 633, 643, 646, 662, 665, 681, 695, 708, 834, 835, 844, 846, 855, 858, 863, 867, 891, 893, 910, 926, 933, 934, 948, 949, 974, 974, 998, 1002, 1008, 1028, 1050, 1062], "ζ = 1": [-31, 29, 48, 52, 71, 76, 88, 99, 104, 116, 130, 141, 151, 161, 178, 188, 200, 207, 220, 248, 256, 265, 276, 277, 285, 296, 313, 316, 328, 332, 339, 352, 352, 386, 387, 390, 399, 417, 432, 441, 446, 455, 456, 491, 511, 517, 539, 554, 569, 590, 640, 641, 647, 652, 655, 662, 662, 703, 710, 742, 819, 823, 834, 846, 851, 868, 871, 873, 881, 896, 915, 919, 924, 931, 944, 949, 969, 972, 978, 986, 1017, 1033, 1036, 1065]}, "(0, ζ, 0)": {"ζ = 0": [-33, -26, 0, 0, 0, 52, 87, 106, 119, 120, 130, 132, 151, 153, 181, 185, 200, 233, 247, 257, 257, 261, 265, 282, 300, 308, 318, 325, 329, 332, 343, 343, 345, 356, 365, 394, 401, 411, 419, 441, 447, 453, 457, 469, 528, 533, 562, 576, 583, 586, 624, 632, 642, 644, 648, 648, 685, 691, 727, 733, 819, 822, 834, 846, 851, 859, 868, 878, 886, 894, 924, 925, 929, 931, 943, 949, 962, 969, 978, 978, 1021, 1023, 1042, 1074], "ζ = 1/2*": [-45, 17, 46, 63, 66, 68, 82, 102, 104, 106, 115, 138, 161, 170, 176, 189, 192, 212, 237, 250, 255, 267, 275, 275, 284, 305, 318, 319, 330, 339, 341, 348, 350, 362, 383, 390, 400, 411, 426, 434, 449, 455, 458, 482, 520, 524, 549, 568, 574, 588, 639, 641, 642, 645, 648, 655, 672, 699, 719, 738, 819, 823, 834, 846, 851, 863, 868, 877, 884, 895, 921, 922, 924, 931, 944, 948, 967, 969, 978, 983, 1018, 1029, 1040, 1070], "ζ = 7/12*": [-45, 21, 48, 70, 72, 72, 76, 100, 101, 107, 116, 143, 160, 171, 174, 182, 194, 213, 238, 245, 251, 267, 273, 276, 288, 302, 317, 317, 330, 337, 341, 350, 353, 364, 387, 389, 399, 412, 428, 434, 449, 455, 458, 485, 517, 522, 546, 565, 572, 589, 641, 643, 644, 644, 648, 657, 669, 700, 717, 739, 819, 823, 834, 846, 851, 865, 868, 877, 883, 895, 919, 921, 924, 931, 944, 948, 968, 969, 978, 984, 1018, 1030, 1039, 1068], "ζ = 1": [-31, 29, 48, 52, 71, 76, 88, 99, 104, 116, 130, 141, 151, 161, 178, 188, 200, 207, 220, 248, 256, 265, 276, 277, 285, 296, 313, 316, 328, 332, 339, 352, 352, 386, 387, 390, 399, 417, 432, 441, 446, 455, 456, 491, 511, 517, 539, 554, 569, 590, 640, 641, 647, 652, 655, 662, 662, 703, 710, 742, 819, 823, 834, 846, 851, 868, 871, 873, 881, 896, 915, 919, 924, 931, 944, 949, 969, 972, 978, 986, 1017, 1033, 1036, 1065]}, "(0, 0, ζ)": {"ζ = 0": [-33, -26, 0, 0, 0, 53, 73, 117, 118, 119, 120, 131, 153, 156, 181, 185, 201, 233, 247, 257, 257, 261, 265, 287, 300, 314, 317, 325, 328, 329, 343, 343, 345, 355, 357, 394, 401, 403, 419, 440, 442, 447, 453, 499, 531, 535, 559, 576, 581, 586, 622, 635, 642, 644, 648, 648, 689, 690, 723, 734, 819, 822, 834, 846, 851, 851, 859, 868, 883, 900, 910, 924, 925, 931, 949, 953, 969, 974, 978, 978, 1020, 1027, 1074, 1081], "ζ = 1/4*": [-34, -32, 39, 45, 51, 74, 77, 106, 112, 127, 130, 144, 145, 158, 176, 179, 190, 247, 251, 257, 260, 260, 265, 271, 277, 304, 320, 323, 327, 338, 343, 346, 346, 359, 366, 397, 399, 403, 419, 440, 441, 443, 457, 492, 530, 542, 559, 565, 587, 597, 631, 636, 637, 644, 648, 648, 685, 689, 724, 730, 819, 822, 834, 841, 852, 857, 858, 867, 886, 898, 910, 920, 925, 930, 952, 955, 970, 975, 976, 979, 1018, 1022, 1077, 1081], "ζ = 11/24*": [-36, -36, 53, 54, 75, 85, 91, 93, 113, 119, 141, 149, 160, 165, 173, 175, 191, 212, 257, 257, 259, 259, 263, 264, 280, 286, 325, 325, 328, 331, 347, 348, 361, 365, 371, 379, 405, 405, 423, 428, 438, 439, 474, 480, 536, 541, 556, 557, 605, 613, 614, 622, 648, 648, 650, 650, 682, 684, 725, 726, 820, 821, 836, 837, 855, 856, 863, 864, 891, 893, 913, 914, 927, 928, 956, 956, 972, 974, 978, 979, 1016, 1017, 1080, 1081], "ζ = 1/2": [-36, -36, 53, 53, 80, 80, 92, 92, 115, 115, 145, 145, 163, 163, 174, 174, 201, 201, 258, 258, 258, 258, 264, 264, 283, 283, 325, 325, 330, 330, 348, 348, 364, 364, 375, 375, 405, 405, 425, 425, 439, 439, 477, 477, 539, 539, 556, 556, 609, 609, 618, 618, 648, 648, 651, 651, 683, 683, 725, 725, 820, 820, 836, 836, 856, 856, 864, 864, 892, 892, 913, 913, 927, 927, 956, 956, 973, 973, 979, 979, 1016, 1016, 1081, 1081]}}, "density_of_states": {"bin_width_cm-1": 100, "percent_of_modes": [8, 10, 12, 13, 10, 7, 11, 1, 12, 11, 5], "percent_imaginary": 0.9}, "mean_frequency_cm-1": null, "zero_point_energy_meV_per_atom": null, "vibrational_entropy_J_per_K_mol_atoms": null, "isochoric_heat_capacity_J_per_K_mol_atoms": null}, "structure": {"cell": {"a": 5.729, "b": 13.524, "c": 9.508}, "sites": [["Ba", "4a", 0, 0.0165, 0], ["Al", "4a", 0, 0.2873, 0.0377], ["Al", "4a", 0, 0.4736, 0.2541], ["Si", "4a", 0, 0.298, 0.4853], ["Si", "8b", 0.2445, 0.3265, 0.7606], ["O", "4a", 0, 0.4068, 0.4104], ["O", "4a", 0, 0.4068, 0.1016], ["O", "8b", 0.2494, 0.0502, 0.2592], ["N", "4a", 0, 0.2081, 0.35], ["N", "4a", 0, 0.2874, 0.8446], ["N", "8b", 0.246, 0.2893, 0.5881]], "relaxed_in": "r²SCAN", "starting_structure": "a calculated one from the Open Quantum Materials Database"}, "ground_state": {"method": "r²SCAN", "program": "our DFT code", "energy_above_hull_meV_per_atom": 0, "magnetic_order": "none"}, "notes_on_the_results": {"notes": ["There are imaginary modes at 5 of the 6 wavevectors that were calculated. The lowest calculated mode is 40i cm⁻¹ at q = (1/2, 1/2, 0). It has 61% of its kinetic energy on Ba and 27% on O. O moves furthest. So the crystal would distort at 0 K, unless zero-point motion prevents it. Heat can make such a structure stable, which harmonic phonons can't show.", "The sums over the modes don't count as values, since they need every mode to be real. With every imaginary mode, which is 0.9% of all, taken as a real one of the same size, the sums over the zone give a mean frequency of 519 cm⁻¹, a zero-point energy of 96.6 meV per atom, and at 298 K an entropy of 15.3 and a heat capacity of 15.3 J/(K·mol of atoms). The lowest gap in the spectrum runs from 742 to 819 cm⁻¹."]}, "run_times": {"this_property": ["Our DFT code, r²SCAN single point (28 atoms, 32 k-points): 22 s on 4 vCPUs (AMD EPYC).", "Our DFT code, r²SCAN single point, 209 runs: from 5 s (28 atoms, 32 k-points) to 24 s (56 atoms, 16 k-points) on 16 vCPUs, summing to 52 min.", "Our DFT code, r²SCAN DFPT permittivity and Born charges with their ground state (28 atoms, 32 k-points, further k-points of its own for the field's response): 16 s on 16 vCPUs (AMD EPYC).", "phonopy, phonon spectrum and thermal properties from given force constants (28 atoms): 7 s on 4 vCPUs (AMD EPYC).", "phonopy, phonon density of states from given force constants (28 atoms): 3 s on 4 vCPUs (AMD EPYC).", "phonopy, phonon dispersion from given force constants (28 atoms): 2 s on 4 vCPUs (AMD EPYC).", "Together these used 14 vCPU-hours."]}}